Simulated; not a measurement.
{"formula": "BaAuSbTe3", "space_group": "P2_1/m", "property": "band gap", "method": {"name": "HSE06, without phonons or spin–orbit coupling, but for the values that name the coupling", "program": "dft", "known_error": "In our tests on 27 semiconductors to which it gave under 1 eV, HSE06 missed the measured gap by 0.2 eV on average."}, "notes": ["The change that spin–orbit coupling makes to the gap is from HSE06 made self-consistent with it.", "In our tests on 16 gaps under 4 eV, HSE06 with the coupling was 0.2 eV narrower than measured on average, and it can be 1 eV narrower in an ionic crystal.", "Coordinates of k are in the reciprocal axes of the conventional cell.", "The remaining notes are on the crystal's structure and ground state.", "The ground state's two gaps alone don't show whether spin–orbit coupling has inverted the bands."], "values": {"band_gap_eV": 0.79, "gap_type": "indirect", "valence_top_at": "Γ", "conduction_bottom_at": "zone-boundary point k = (0.5, 0, 0)", "least_direct_gap_eV": 0.9, "least_direct_gap_at": "zone-boundary point k = (0.5, 0, 0)", "band_gap_with_spin_orbit_eV": 0.59, "least_direct_gap_with_spin_orbit_eV": 0.71}, "structure": {"cell": {"a": 9.136, "b": 4.484, "c": 9.882, "beta": 102.77}, "sites": [["Ba", "2e", 0.177, 0.25, 0.2611], ["Au", "2e", 0.0686, 0.25, 0.5811], ["Sb", "2e", 0.6643, 0.25, 0.1428], ["Te", "2e", 0.114, 0.25, 0.8793], ["Te", "2e", 0.5605, 0.25, 0.8323], ["Te", "2e", 0.7489, 0.25, 0.4644]], "relaxed_in": "r²SCAN+rVV10", "starting_structure": "a calculated one from the Alexandria database"}, "ground_state": {"method": "r²SCAN+rVV10", "program": "dft", "energy_above_hull_meV_per_atom": 65, "band_gap_eV": 0.47, "band_gap_with_spin_orbit_eV": 0.32, "magnetic_order": "none"}, "run_times": {"this_property": ["HSE06 single point with band energies (12 atoms, 48 k-points, bands at 2 k-points): 24 s on 32 vCPUs (AMD EPYC).", "HSE06 single point with band energies, 2 runs (12 atoms): 16 s (12 k-points, bands at 3 k-points) and 26 s (30 k-points, bands at 2 k-points) on 16 vCPUs (AMD EPYC).", "HSE06+SOC single point with band energies (12 atoms, 30 k-points, bands at 2 k-points): 1.9 min on 32 vCPUs (AMD EPYC).", "Together these used 86 vCPU-minutes."]}}